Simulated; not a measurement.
{"fragment": "Mo(acac)3", "formula": "MoC15H21O6", "covered_by": "CO*, 14 in the cell, or 8.0 a nm²", "abbreviations": {"acac": "acetylacetonate, C5H7O2"}, "face": "Mo(110)", "about": "Part of a network of reactions for the thermal atomic layer deposition of Mo on itself. The slab was cut from the crystal at rev-vdW-DF2's lattice (a = 3.149 Å), and is 6.7 Å thick, with its lowest 50% of atoms held. In rev-vdW-DF2's tests of this slab with Cl, CO and an adatom, a finer k-mesh than the energies' moved an energy of adsorption by up to 0.03 eV (1.5%), a wider cell (where the site was the same) by 0.02 eV (0.8%), and more held layers by 0.02 eV (0.9%), where the percentages are of those energies' mean size. ", "method": "Plane-wave PAW DFT in our DFT code. rev-vdW-DF2 made the structures and vibrations, from starts that learned potentials proposed, and r²SCAN+rVV10, optB88-vdW and RPBE are single points on those structures. optB88-vdW is close kin to rev-vdW-DF2, so their agreement shows little. RPBE has no dispersion, so it binds large fragments too weakly, to the slab and to each other. A star marks what is adsorbed. Energies are electronic, with no zero-point energy unless they say so. PET-MAD ran with D3 dispersion. The slab is Mo100, with its lowest 50 atoms held, in a cell of 1.75 nm² by 30 Å, with a dipole correction. Its k-mesh is 2×2 shifted for structures and 3×3 for energies, which are extrapolated from a Gaussian smearing of 0.2 eV. Each energy had a search for lower electronic states. rev-vdW-DF2's also tested for a magnet, and the other methods have spin only where it found one. In a bond or a structure the slab's atoms are marked (s) and the layer's (l), and z is from the slab's highest atom under the layer alone. Atoms count as bonded within 1.22 times the sum of their covalent radii plus 0.1 Å, and hollows of different stacking aren't told apart. Wavenumbers are with the slab held still, so by the reduced mass the stretch of a bond to one of its atoms is too low, by up to about half where that atom is much the lighter. The layer is held still too, so the stretch of a heavy atom's bond to one of its light atoms can be several times too low. The layer's copies are spectators, and whatever the equation names is added to them. Every structure has that same count, which stay whole on the slab but are arranged anew, and its energy is taken against the layer alone, as its own search arranged it, which needn't be the lowest way. What is added can squeeze the spectators into the rest of a small cell, which can cost more than on a wide face at this coverage. Only a metal atom that is added, bare or in a complex, may bond to spectators, and not if one of its ligands is their like. Any other bond to one counts as another species, and so as another step. Whether such a layer would form, or last at a process's temperature, isn't tested here.", "the_layer_alone_in_rev-vdW-DF2": {"copies_by_their_bonds": {"C to 2 Mo": 7, "C to 3 Mo": 5, "C to 3 Mo; O to 1 Mo": 1, "C to 3 Mo; O to 2 Mo": 1}}, "known_errors": ["Against 9 binding energies of H, O and small molecules on Ru, Rh and Ir, derived from measurements, the mean absolute error was 0.33 eV (29% of the mean size) in rev-vdW-DF2, 0.49 (43%) in r²SCAN+rVV10, 0.33 (29%) in optB88-vdW and 0.29 (25%) in RPBE. In rev-vdW-DF2, all of them were too strong. RPBE's error is mostly that of NH₃ and two alkanes, which it binds too weakly or not at all. In rev-vdW-DF2, 7 differences between them of over 0.2 eV (0.61 on average) were 25% off, and 100% had the right sign. So rev-vdW-DF2 missed our pass mark (0.2 eV and 25%, with differences under 50% off and 85% right in sign). Trends between faces are barely tested. No measured case had a halogen, a precursor or a large ligand, or was on Mo or a compound.", "In all 26 whole reactions that were checked against tabulated enthalpies (of metal halides, carbonyls and RuO₄), all four methods put the way from the gaseous precursor to the film too far uphill, by a mean 1.6 to 1.9 eV a molecule (47% to 57% of the mean size). Their spread doesn't show this error, and how it's shared among the steps is unknown.", "That check is of clean faces. Among spectators only two values were checked, water's binding among O on Ru and CO's barrier to burning among O on Rh (with 0.44 of a layer, against the measured 0.5), and the mean absolute error was 0.18 eV (20% of the mean size) in rev-vdW-DF2, 0.33 (37%) in r²SCAN+rVV10, 0.18 (21%) in optB88-vdW and 0.27 (30%) in RPBE. These are too few for a pass.", "A lower arrangement may exist. A fragment that is no step's reactant has seldom had such a start.", "Of 161 random states and tops on covered faces, a search twice as long from another seed found one lower by over 0.1 eV for 29 (18%), by 1.12 eV at most, and only a higher one for 25. It found one for 1 of the 2 that had none.", "In 14 random cases with no spin in the narrower cells, VASP's r²SCAN+rVV10 gave the saddles' heights over their two ends within 0.008 eV of this program's on average (1.0% of their mean size), and 0.04 eV at worst."], "search": "The learned potential PET-MAD relaxed 56 starts, and then 64 changes to the lowest. The starts brought the free molecule down onto the layer or into a hole in it, or took its poses from the clean face, so a lower form may lie behind a barrier. Another learned potential relaxed the lowest again. DFT relaxed 7 of the proposed structures. The given state is from one that was taken from the path of a step.", "reaction": "Mo(acac)3(g) → Mo(acac)3*", "its_energy_eV": {"covered": {"rev-vdW-DF2": -3.63, "r²SCAN+rVV10": -3.73, "optB88-vdW": -3.61, "RPBE": 2.32, "range": "6.05 eV, 182% of their mean size (0.12 eV without RPBE)", "signs": "differ, but only by RPBE's"}, "clean": {"rev-vdW-DF2": -6.83, "r²SCAN+rVV10": -7.29, "optB88-vdW": -6.5, "RPBE": -1.99}}, "rise_from_the_clean_face_eV": {"rev-vdW-DF2": 3.2, "r²SCAN+rVV10": 3.56, "optB88-vdW": 2.9, "RPBE": 4.31, "range": "1.41 eV, 40% of their mean size (0.66 eV without RPBE)", "signs": "agree"}, "in_rev-vdW-DF2": {"bonded": "Mo to 4 Mo; C to 1 Mo (×2); H to 1 Mo (×2); C to 3 Mo; O to 1 Mo (×2); O to 2 Mo; C to 2 Mo; Mo to a spectator's C", "bonded_on_the_clean_face": "Mo to 4 Mo; H to 1 Mo (×3); C to 2 Mo; O to 1 Mo (×5); C to 1 Mo (×5); C to 3 Mo (×2)", "bonds_to_the_slab_Å": {"Mo1–Mo(s)": [2.82, 3.03, 3.21, 3.27], "C2–Mo(s)": [2.53], "H3–Mo(s)": [2.01], "C6–Mo(s)": [2.45, 2.5, 2.62], "O7–Mo(s)": [2.06], "C8–Mo(s)": [2.3], "O21–Mo(s)": [2.18, 2.42], "C22–Mo(s)": [2.39, 2.51], "H23–Mo(s)": [1.96], "O29–Mo(s)": [2.15]}, "own_bonds_Å": {"C2–H3": 1.16, "C2–C6": 1.52, "Mo1–O7": 2.17, "C6–O7": 1.4, "C6–C8": 1.49, "C8–C10": 1.43, "C10–C11": 1.5, "Mo1–O15": 2.06, "C10–O15": 1.27, "C16–C20": 1.49, "C20–O21": 1.3, "C20–C22": 1.45, "C22–H23": 1.15, "C22–C24": 1.48, "C24–C25": 1.49, "Mo1–O29": 2.14, "C24–O29": 1.29, "C30–C34": 1.5, "Mo1–O35": 2.1, "C34–O35": 1.29, "C34–C36": 1.4, "C36–C38": 1.41, "C38–C39": 1.5, "Mo1–O43": 2.05, "C38–O43": 1.28}, "bader_charge_e": -0.56, "bader_charges_e": {"Mo1": 1.72, "C2": -0.06, "C6": 0.25, "O7": -1.07, "C8": -0.22, "C10": 0.79, "C11": 0.02, "O15": -1.12, "C16": 0.03, "C20": 0.72, "O21": -1.16, "C22": -0.28, "C24": 0.74, "C25": 0.03, "O29": -1.18, "C30": 0.02, "C34": 0.72, "O35": -1.1, "C36": -0.05, "C38": 0.75, "C39": 0.01, "O43": -1.09}, "work_function_eV": {"the_layer_alone": 6.29, "with_it": 4.45}, "wavenumbers_cm-1": "50 58 68 102 105 122 126 135 143 150 162 169 171 183 189 192 200 211 220 224 229 238 245 255 264 265 272 277 282 292 295 308 319 324 336 379 393 417 434 440 460 489 507 536 543 548 566 568 587 596 623 647 652 668 776 776 778 858 868 923 936 936 939 950 963 973 993 999 1000 1003 1006 1014 1024 1038 1039 1067 1127 1132 1169 1209 1248 1272 1292 1302 1311 1335 1342 1343 1346 1350 1359 1362 1368 1393 1397 1405 1411 1412 1416 1423 1426 1428 1433 1437 1492 1513 1532 1533 2255 2361 2924 2932 2936 2948 2952 2981 3001 3008 3009 3028 3043 3053 3053 3055 3074 3075 3096 3099 3119", "to_the_nearest_spectators_Å": ["Mo1–C(l) 2.07", "H23–C(l) 2.25", "H14–O(l) 2.27"], "structure_Å": "Mo1 0.00 0.00 2.26; C2 -2.90 3.36 2.43; H3 -3.74 3.74 1.71; H4 -2.68 4.24 3.04; H5 -3.44 2.59 3.00; C6 -1.64 2.75 1.85; O7 -1.66 1.35 1.94; C8 -0.39 3.44 2.26; H9 -0.59 4.48 2.53; C10 0.56 2.85 3.15; C11 1.15 3.66 4.27; H12 0.49 3.50 5.14; H13 2.15 3.28 4.52; H14 1.18 4.73 4.05; O15 0.89 1.63 3.15; C16 -0.38 -5.64 3.83; H17 0.20 -4.80 4.23; H18 0.19 -6.56 3.90; H19 -1.29 -5.75 4.45; C20 -0.84 -5.42 2.44; O21 -0.85 -6.48 1.69; C22 -1.39 -4.20 1.89; H23 -2.51 -4.48 1.76; C24 -1.30 -2.95 2.69; C25 -1.64 -2.83 4.13; H26 -0.74 -2.63 4.73; H27 -2.32 -1.97 4.25; H28 -2.14 -3.73 4.50; O29 -0.99 -1.89 2.03; C30 -1.67 0.52 6.29; H31 -2.57 -0.11 6.19; H32 -1.29 0.45 7.32; H33 -1.99 1.55 6.09; C34 -0.65 0.10 5.27; O35 -1.06 0.17 4.05; C36 0.61 -0.36 5.66; H37 0.87 -0.36 6.71; C38 1.52 -0.92 4.74; C39 2.81 -1.52 5.20; H40 2.93 -1.46 6.29; H41 2.87 -2.57 4.88; H42 3.65 -1.01 4.70; O43 1.32 -0.99 3.48; Mo(s) -1.98 0.99 -0.07; Mo(s) -1.11 -1.56 -0.09; Mo(s) 0.70 1.11 -0.24; Mo(s) 1.53 -1.57 -0.16; Mo(s) -2.90 3.53 -0.10; Mo(s) -0.21 3.57 -0.03; Mo(s) -2.01 -6.70 -0.14; Mo(s) 0.68 -6.74 -0.17; Mo(s) -2.90 -4.10 -0.12; Mo(s) -0.23 -4.14 -0.20; C(l) 1.80 0.03 1.24; C(l) -4.02 -6.15 1.74; O(l) 0.56 6.55 2.85"}, "run_times": ["a search for a fragment's layers with the learned potential PET-MAD (166 atoms): 9,360 s on 16 vCPUs (AMD EPYC).", "anneals by molecular dynamics, and relaxations with a learned potential, and not DFT (128 atoms): 140 s on one shared H100.", "relaxations with a learned potential, and not DFT, 2 runs (128 to 171 atoms): 2 to 3 s each on one shared H100.", "rev-vdW-DF2 relaxation of a slab in our DFT code, 11 runs (128 to 171 atoms): 365 to 3,146 s each on 16 vCPUs (AMD EPYC, AMD EPYC 9755, Intel Xeon).", "rev-vdW-DF2 single point on a slab in our DFT code, with a search for lower electronic states, 3 runs (128 atoms): 68 to 392 s each on 16 vCPUs (AMD EPYC).", "a search for a fragment's poses with the learned potential PET-MAD (143 atoms): 2,936 s on 16 vCPUs (AMD EPYC).", "a search for a fragment's poses among spectators with the learned potential PET-MAD (171 atoms): 3,985 s on 16 vCPUs (AMD EPYC).", "a run of our DFT code that needed more memory, 3 runs (128 to 171 atoms): 216 to 661 s each on 16 vCPUs (AMD EPYC 9755, Intel Xeon).", "rev-vdW-DF2 single point on a slab in our DFT code, with a search for lower electronic states, 4 runs (128 to 171 atoms): 380 to 818 s each on 32 vCPUs (AMD EPYC, AMD EPYC 9755, Intel Xeon).", "r²SCAN+rVV10 single point on a slab in our DFT code, with a search for lower electronic states, 3 runs (128 to 171 atoms): 390 to 1,154 s each on 16 vCPUs (AMD EPYC, AMD EPYC 9755).", "optB88-vdW single point on a slab in our DFT code, with a search for lower electronic states, 3 runs (128 to 171 atoms): 145 to 458 s each on 16 vCPUs (AMD EPYC, AMD EPYC 9755, Intel Xeon).", "RPBE single point on a slab in our DFT code, with a search for lower electronic states, 3 runs (128 to 171 atoms): 143 to 322 s each on 16 vCPUs (AMD EPYC, AMD EPYC 9755, Intel Xeon).", "rev-vdW-DF2 force constants of an adsorbate by finite differences in our DFT code, 8 runs (171 atoms): 2,649 to 5,692 s each on 16 vCPUs (AMD EPYC 9755, Intel Xeon 6975P-C, Intel Xeon Platinum 8488C).", "rev-vdW-DF2 relaxation with a molecule's height held in our DFT code, with the learned potential PET-MAD choosing the steps (171 atoms): 1,971 s on 16 vCPUs (AMD EPYC).", "r²SCAN+rVV10 single point on a slab in our DFT code, with a search for lower electronic states (171 atoms): 396 s on 32 vCPUs (AMD EPYC).", "optB88-vdW single point on a slab in our DFT code, with a search for lower electronic states (171 atoms): 277 s on 32 vCPUs (AMD EPYC).", "RPBE single point on a slab in our DFT code, with a search for lower electronic states (171 atoms): 389 s on 32 vCPUs (AMD EPYC)."]}